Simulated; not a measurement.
{"formula": "BaSrB12", "space_group": "Fm-3m", "property": "electric field gradients and quadrupole couplings", "method": {"name": "r²SCAN", "program": "dft", "known_error": "In our tests on 74 crystals, 83 quadrupole couplings of various elements lay typically 10% from the measured ones, and within 25% four times in five, though small ones can be far off."}, "notes": ["The gradients are for atoms at rest. Vzz is the tensor's principal value of largest size. A coupling is the size of eQVzz/h, for the isotope's tabulated quadrupole moment Q (Stone, IAEA, INDC(NDS)-0833, 2021)."], "caution": "The crystal's structure or ground state is in some doubt; see the notes after the results.", "structure": {"cell": {"a": 8.459}, "sites": [["Ba", "4a", 0, 0, 0], ["Sr", "4b", 0.5, 0.5, 0.5], ["B", "48g", 0.1023, 0.25, 0.25]], "relaxed_in": "r²SCAN", "starting_structure": "a calculated one from the Alexandria database"}, "values": {"sites": {"Ba": {"Vzz_1e21_V_per_m2": 0.0}, "Sr": {"Vzz_1e21_V_per_m2": 0.0}, "B": {"Vzz_1e21_V_per_m2": -1.0, "asymmetry": 0.03, "Vzz_axis": "along ⟨100⟩ (towards a neighbouring B)", "isotope": "11B", "quadrupole_coupling_size_MHz": 0.982, "highest_NQR_line_MHz": 0.491}}}, "ground_state": {"method": "r²SCAN", "program": "dft", "energy_above_hull_meV_per_atom": 4, "magnetic_order": "none"}, "notes_on_the_results": {"notes": ["Among the atoms of B, Vzz lies along 3 different directions.", "By Löwdin's projections, B's p orbital along the axis of Vzz holds 0.91 electrons, and the two across it 0.77 each on average. These counts move charge from anions to cations, so they compare only between sites with like neighbours, and to about 0.03 electron. In our tests an imbalance of under 0.2 electron followed the gradient poorly.", "The remaining notes are on the crystal's structure and ground state.", "The ground state's bands, in r²SCAN, touch or overlap only slightly, and that functional can close a real gap."]}, "run_times": {"this_property": ["r²SCAN single point with electric field gradients (14 atoms, 7×7×7 k-mesh): 5 s on 4 vCPUs (AMD EPYC).", "r²SCAN single point (14 atoms, 7×7×7 k-mesh): 4 s on 4 vCPUs (AMD EPYC).", "Together these used 36 vCPU-seconds."]}}